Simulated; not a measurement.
{"formula": "Ti4TaMo", "space_group": "C2/m", "property": "relaxed structure and formation energy", "method": {"name": "r²SCAN", "program": "dft", "known_error": "On alloys and other crystals with few anions or none in our tests, it missed measured formation enthalpies by 0.05 eV per atom and volumes by 1.5% on average. Its competing phases and elements may have used any of our builds. Put on one zero, their energies agreed within 0.13 meV per atom in nine of ten, but about one magnetic run in fifty ended in another state."}, "notes": ["A learned potential took the relaxation's first steps, and DFT finished it. No distortion of lower symmetry was looked for, except any that an order of spins or orbitals brings, so the crystal may be unstable against one.", "The values with spin–orbit coupling rest on a further run, with no atom moved and the spins started along c. All the others leave it out.", "The hull is built from a list of measured and predicted phases of these elements, in the same method. Most of those were relaxed by a learned potential and then loosely by DFT, which in a few left the potential's cell as it was.", "In our tests the cohesive energies of 22 transition metals missed by 0.4 eV per atom on average, and a compound carries its elements' errors in proportion.", "The states at the Fermi level are averaged over about 0.1 eV.", "A label such as Ti1 counts that element's sites, in the structure's order.", "The formation energy is relative to ω-Ti (lower in r²SCAN than its usual form), bcc Ta and bcc Mo.", "Our list of phases has no other structure of this formula, so none was compared."], "caution": "Some of these results are doubtful; see the notes after them.", "structure": {"cell": {"a": 9.658, "b": 4.556, "c": 5.59, "beta": 124.65}, "sites": [["Ti", "4i", 0.3065, 0, 0.6599], ["Ti", "4i", 0.3465, 0, 0.188], ["Ta", "2a", 0, 0, 0], ["Mo", "2c", 0, 0, 0.5]], "relaxed_in": "r²SCAN", "before_relaxation": {"source": "a calculated one from the Alexandria database", "space_group": "C2/m", "cell": {"a": 9.669, "b": 4.552, "c": 5.617, "beta": 124.77}, "sites": [["Ti", "4i", 0.3092, 0, 0.663], ["Ti", "4i", 0.3454, 0, 0.1884], ["Ta", "2a", 0, 0, 0], ["Mo", "2c", 0, 0, 0.5]]}}, "values": {"formation_energy_eV_per_atom": -0.02, "energy_above_hull_meV_per_atom": 46, "cohesive_energy_eV_per_atom": 5.41, "band_gap_eV": 0.0, "states_at_fermi_level_per_eV_per_atom": 1.19, "unenhanced_sommerfeld_coefficient_mJ_per_K2_per_mol_of_atoms": 2.8, "density_g_per_cm3": 7.69, "volume_Å3_per_atom": 16.86, "magnetic_order": "antiferromagnetic", "kind_of_order_is_decided_in_this_method": false, "net_moment_μB_per_formula_unit": 0.0, "formation_energy_with_spin_orbit_eV_per_atom": -0.022, "band_gap_with_spin_orbit_eV": 0.0, "states_at_fermi_level_with_spin_orbit_per_eV_per_atom": 1.19, "dimensions_of_bonding": 3, "is_polar": false, "nearest_neighbours_Å": {"Ti–Mo": 2.56, "Ta–Mo": 2.8}, "neighbours": {"Ti1": "3 Mo (1 at 2.56 and 2 at 3.37 Å), 7 Ti at 2.71 to 3.09 Å and 3 Ta (2 at 2.87 and 1 at 3.15 Å)", "Ti2": "3 Mo (2 at 2.74 and 1 at 3.37 Å), 8 Ti at 2.75 to 3.09 Å and 3 Ta (1 at 2.88 and 2 at 3.20 Å)", "Ta": "2 Mo at 2.80 Å and 12 Ti at 2.87 to 3.20 Å", "Mo": "12 Ti (2 at 2.56, 4 at 2.74 and 6 at 3.37 Å) and 2 Ta at 2.80 Å"}, "lowest_mixture_of_other_formulas": [{"formula": "Ti", "share_of_atoms": 0.667}, {"formula": "TaMo", "space_group": "Pm-3m", "share_of_atoms": 0.333, "formation_energy_eV_per_atom": -0.199, "structure_is_from": "OQMD"}], "energy_above_that_mixture_meV_per_atom": 46}, "notes_on_the_results": {"notes": ["The relaxed crystal is itself among the listed phases, one from Alexandria.", "The magnetic order is undecided, since the lowest states are too close to rank with confidence. Only some starts reach its moments, and DFT often gives such a metal moments that the real one lacks, so this one's may not be real."]}, "run_times": {"relaxation_and_ground_state": ["The learned potential PET-MAD, first guess at the structure, which DFT may not use (6 atoms): 13 s on 4 vCPUs (AMD EPYC).", "r²SCAN single point, 20 runs (6 atoms): from 12 s (480 k-points, light settings) to 64 s (480 k-points, spin-polarised, light settings) on 4 vCPUs (AMD EPYC), summing to 9.0 min.", "r²SCAN single point, 6 runs (12 atoms, spin-polarised): from 17 s (240 k-points, light settings) to 52 s (512 k-points) on 16 vCPUs, summing to 2.6 min.", "r²SCAN relaxation, 3 runs: from 12 s (6 atoms, 384 k-points, 7 steps) to 85 s (12 atoms, 512 k-points, spin-polarised, 5 steps) on 16 vCPUs (AMD EPYC), summing to 1.9 min.", "r²SCAN single point with band energies (12 atoms, 512 k-points, bands at 334 k-points, spin-polarised): 43 s on 16 vCPUs (AMD EPYC).", "r²SCAN single point with density of states (12 atoms, 98 k-points, 784-point k-mesh for the density of states, spin-polarised): 18 s on 16 vCPUs (AMD EPYC).", "r²SCAN+SOC single point with density of states (12 atoms, 98 k-points, 784-point k-mesh for the density of states): 1.9 min on 16 vCPUs (AMD EPYC).", "Together these used 2.6 vCPU-hours."]}}